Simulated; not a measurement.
{"formula": "Ru2NbSn", "space_group": "I4/mmm", "property": "plasma frequency and Fermi velocity", "method": {"name": "r²SCAN", "program": "The DFT code and BoltzTraP2 26.3.1", "known_error": "In our tests on 28 metals, its plasma frequencies missed the measured ones by 13% in the median and were mostly too high, most of all in the magnets Fe and FeSn, at 1.7 and 2.6 times the measured."}, "notes": ["BoltzTraP2 interpolated the bands from 165 irreducible k-points. The sums over the Fermi surface are at 300 K, without spin–orbit coupling. The plasma frequency is Drude's, unscreened. All electrons are taken to have one mean free path λ, which isn't calculated. Correlations that make electrons heavier are left out.", "These are the figures of the magnetic order that is given, and can change much with that order.", "The remaining notes are on the crystal's structure and ground state.", "The magnetic orders were compared without spin–orbit coupling, which is strong on Ru, and can change which is lowest.", "r²SCAN can give a metal moments that are too large, or that the real one lacks, and can choose the wrong order."], "caution": "The crystal's structure or ground state is in some doubt; see the notes after the results.", "values": {"plasma_frequency_eV": 3.41, "rms_fermi_velocity_1e5_m_per_s": 3.83, "resistivity_times_mean_free_path_1e-16_ohm_m2": 16.8, "lowest_plasma_frequency_eV": 2.36, "highest_plasma_frequency_eV": 3.82, "resistivity_times_mean_free_path_along_best_axis_1e-16_ohm_m2": 13.2, "resistivity_times_mean_free_path_along_worst_axis_1e-16_ohm_m2": 37.6}, "structure": {"cell": {"a": 4.57, "c": 6.172}, "sites": [["Ru", "4d", 0, 0.5, 0.25], ["Nb", "2a", 0, 0, 0], ["Sn", "2b", 0, 0, 0.5]], "relaxed_in": "r²SCAN", "starting_structure": "a calculated one from the Open Quantum Materials Database"}, "ground_state": {"method": "r²SCAN", "program": "dft", "energy_above_hull_meV_per_atom": 44, "magnetic_order": "antiferromagnetic"}, "notes_on_the_results": {"notes": ["The plasma frequency is 3.82 eV in the ab plane and 2.36 along c, with a root mean square of 3.41. On their own k-mesh, these sums have 0.49 states per eV and atom at the Fermi level.", "The resistivity times λ is 13.2 × 10⁻¹⁶ Ω m² in the ab plane and 37.6 along c, with a harmonic mean of 16.8.", "The remaining notes are on the crystal's structure and ground state.", "The crystal's relaxation began in space group Fm-3m with 4 atoms in the primitive cell, and didn't keep that symmetry.", "Another structure of this formula, one from OQMD in space group I4/mmm too, with much the same sites, lies 23 meV per atom below the crystal.", "Against the structure on which the magnetic orders were first compared, the lowest one's relaxation strains the crystal by up to 3.0%."]}, "run_times": {"this_property": ["r²SCAN single point with band energies, 3 runs (8 atoms, 1,728 k-points, spin-polarised): from 13 s (bands at 70 k-points) to 22 s (bands at 320 k-points) on 16 vCPUs (AMD EPYC), summing to 53 s.", "BoltzTraP2, band interpolation and Boltzmann transport, 2 runs (8 atoms, 10 bands): 4 s (70 irreducible k-points) and 4 s (165 irreducible k-points) on 4 vCPUs (Intel Xeon).", "Together these used 15 vCPU-minutes."]}}